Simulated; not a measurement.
{"formula": "Cs2CdZn2S4", "space_group": "C2/m", "property": "refractive index and optical absorption", "method": {"name": "r²SCAN+rVV10 by independent particles, moved to HSE06's gap, without excitons, local fields, phonons or spin–orbit coupling", "program": "dft", "known_error": "In our tests on 54 crystals with direct gaps over 1.2 eV, it missed the refractive index measured below the gap by 3% on average, while Abbe numbers were about a quarter too high, and absorption near the edge was often only half the measured."}, "notes": ["The onsets share the error of HSE06's gap. In our tests on 150 semiconductors to which it gave 1 to 4 eV, HSE06 missed the measured gap by 0.3 eV on average, and was up to about 1 eV too narrow in ionic ones.", "The remaining notes are on the crystal's structure and ground state.", "The gap in r²SCAN+rVV10 is typically 20 to 30% too narrow, by our tests."], "structure": {"cell": {"a": 15.699, "b": 3.914, "c": 7.828, "beta": 107.67}, "sites": [["Cs", "4i", 0.1278, 0, 0.5328], ["Cd", "2a", 0, 0, 0], ["Zn", "4i", 0.3279, 0, 0.0184], ["S", "4i", 0.2091, 0, 0.1606], ["S", "4i", 0.472, 0, 0.2076]], "relaxed_in": "r²SCAN+rVV10", "starting_structure": "a calculated one from the Alexandria database"}, "values": {"refractive_index_at_long_wavelengths": 2.2, "electronic_permittivity": 4.82, "refractive_index_at_589_nm": 2.29, "refractive_index_at_589_nm_by_polarisation": {"at 28° from c": 2.24, "at 10° from a": 2.3, "along b": 2.31}, "birefringence_at_long_wavelengths": 0.06, "birefringence_at_589_nm": 0.073, "abbe_number": 18, "onset_of_direct_absorption_at_1_per_μm_eV": 3.73, "onset_above_band_gap_eV": 0.6, "onset_of_direct_absorption_at_10_per_μm_eV": 4.37, "direct_absorption_at_589_nm_per_μm": 0, "efficiency_of_an_ideal_solar_cell_0.5_μm_thick_by_direct_absorption_percent": 0.6}, "ground_state": {"method": "r²SCAN+rVV10", "program": "dft", "energy_above_hull_meV_per_atom": 28, "magnetic_order": "none"}, "notes_on_the_results": {"notes": ["Every transition is moved up by 0.50 eV, which makes the least direct gap 3.18 eV, as in HSE06. The band gap in HSE06 is 3.13 eV, and without phonons nothing is absorbed between the two.", "The transition across r²SCAN+rVV10's least direct gap, at Γ, is forbidden or nearly so: its Kane energy 2|p|²/m is under 0.01 eV. The first transition at that point whose mean Kane energy is 1 eV or more lies 0.54 eV higher.", "Direct absorption that is under 1 per μm, but can still matter in a thick piece, begins at the least direct gap of 3.18 eV.", "Some polarisation reaches 1 per μm at 3.71 eV, and at 3.82 eV all of them do, a spread of 0.11 eV. The first polarisation lies along b and the last at 44° from a, 90° apart.", "Up to 10 eV, the mean ε₂, smoothed by 0.1 eV, has peaks of 8.0 at 5.8 eV and 6.6 at 8.0 eV.", "Sunlight (AM1.5G) offers 1.2 mA/cm² above the band gap of 3.13 eV, of which a film 500 nm thick on a mirror, with no reflection at its front, absorbs 0.2. With only the radiative loss of a perfect absorber with that gap, a film's efficiency would be 0.6%."]}, "run_times": {"this_property": ["HSE06 single point with band energies (9 atoms, 48 k-points, bands at 5 k-points): 28 s on 16 vCPUs (Intel Xeon).", "r²SCAN+rVV10 single point with independent-particle optics (9 atoms, 80 k-points, 86 bands, k·p interpolation between the k-points): 31 s on 4 vCPUs (AMD EPYC).", "r²SCAN+rVV10 single point with independent-particle optics (9 atoms, 80 k-points, 1 k-point for the optics, 19 empty bands): 18 s on 4 vCPUs (AMD EPYC).", "Together these used 11 vCPU-minutes."]}}